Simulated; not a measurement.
{"formula": "C14H18N6", "space_group": "P-1", "property": "relaxed structure and formation energy", "method": {"name": "r²SCAN+rVV10", "program": "dft", "known_error": "On molecular and organic crystals with hydrogen in our tests, none with a Hubbard U, it put 14 formation energies 0.1 eV per atom below their measured enthalpies, and made volumes 5% too small, on average. Its competing phases and elements may have used any of our builds. Put on one zero, their energies agreed within 0.13 meV per atom in nine of ten, but about one magnetic run in fifty ended in another state."}, "notes": ["A learned potential took the relaxation's first steps, and DFT finished it. No distortion of lower symmetry was looked for, except any that an order of spins or orbitals brings, so the crystal may be unstable against one.", "The hull is built from a list of measured and predicted phases of these elements, in the same method. Most of those were relaxed by a learned potential and then loosely by DFT, which in a few left the potential's cell as it was.", "The formation energy leaves out zero-point energy, which matters with so much hydrogen.", "The cohesive energy is relative to free atoms, and not to free molecules.", "An organic compound can lie far above the hull and still keep, since its bonds change only over high barriers.", "The groups are judged by their atoms' distances, and leave out bonds to metals.", "A label such as C1 counts that element's sites, in the structure's order.", "The formation energy is relative to graphite, H₂ molecules and N₂ molecules.", "Our list of phases has no other structure of this formula, so none was compared.", "In a crystal of molecules, the gap in r²SCAN+rVV10 was typically 35 to 45% narrower than by G₀W₀ in our tests."], "structure": {"cell": {"a": 6.557, "b": 6.95, "c": 7.467, "alpha": 77.98, "beta": 67.3, "gamma": 78.71}, "sites": [["C", "2i", 0.0133, 0.2187, 0.1879], ["C", "2i", 0.0879, 0.1615, 0.8432], ["C", "2i", 0.1558, 0.878, 0.0884], ["C", "2i", 0.1633, 0.1019, 0.0214], ["C", "2i", 0.2275, 0.8226, 0.7481], ["C", "2i", 0.2404, 0.0444, 0.6782], ["C", "2i", 0.3056, 0.7604, 0.9224], ["H", "2i", 0.0241, 0.3773, 0.1371], ["H", "2i", 0.0706, 0.1783, 0.3119], ["H", "2i", 0.0962, 0.3207, 0.7924], ["H", "2i", 0.1948, 0.0914, 0.5482], ["H", "2i", 0.3002, 0.601, 0.9749], ["H", "2i", 0.3365, 0.1304, 0.9725], ["H", "2i", 0.3368, 0.738, 0.6305], ["H", "2i", 0.411, 0.0758, 0.637], ["H", "2i", 0.4783, 0.7882, 0.8775], ["N", "2i", 0.2397, 0.8256, 0.2556], ["N", "2i", 0.2509, 0.6513, 0.3284], ["N", "2i", 0.2698, 0.4942, 0.4083]], "relaxed_in": "r²SCAN+rVV10", "before_relaxation": {"source": "a measured one from the Crystallography Open Database", "space_group": "P-1", "cell": {"a": 6.574, "b": 7.036, "c": 7.478, "alpha": 76.36, "beta": 67.78, "gamma": 77.75}, "sites": [["C", "2i", 0.0105, 0.2126, 0.1807], ["C", "2i", 0.0779, 0.1592, 0.8446], ["C", "2i", 0.1562, 0.8823, 0.0864], ["C", "2i", 0.1572, 0.1005, 0.0173], ["C", "2i", 0.2198, 0.8323, 0.7548], ["C", "2i", 0.2255, 0.0489, 0.6835], ["C", "2i", 0.3018, 0.7715, 0.9234], ["H", "2i", 0.0135, 0.3532, 0.1348], ["H", "2i", 0.0644, 0.1741, 0.29], ["H", "2i", 0.0811, 0.3011, 0.7963], ["H", "2i", 0.1759, 0.0903, 0.5717], ["H", "2i", 0.3011, 0.6307, 0.9701], ["H", "2i", 0.3093, 0.1301, 0.975], ["H", "2i", 0.3158, 0.7599, 0.6489], ["H", "2i", 0.3762, 0.0776, 0.6421], ["H", "2i", 0.4531, 0.7988, 0.8813], ["N", "2i", 0.2438, 0.8321, 0.2474], ["N", "2i", 0.2591, 0.6606, 0.3206], ["N", "2i", 0.2791, 0.5081, 0.4006]]}}, "values": {"formation_energy_eV_per_atom": 0.005, "energy_above_hull_meV_per_atom": 236, "cohesive_energy_eV_per_atom": 4.7, "band_gap_eV": 3.96, "gap_is_direct": false, "least_direct_gap_eV": 4.13, "density_g_per_cm3": 1.47, "volume_Å3_per_atom": 8.01, "magnetic_order": "none", "covalent_groups_of_non_metals_per_formula_unit": {"C14H18N6": 1}, "dimensions_of_bonding": 0, "is_polar": false, "nearest_neighbours_Å": {"C–H": 1.09, "N–N": 1.14, "C–N": 1.5}, "neighbours": {"C1, C6 and C7": "2 H at 1.09 to 1.10 Å (107 to 108° apart) and 2 C at 1.53 Å (C–C–C 110°)", "C2, C4 and C5": "1 H at 1.09 to 1.10 Å and 3 C at 1.53 to 1.54 Å", "C3": "1 N at 1.50 Å and 3 C (1 at 1.53 and 2 at 1.54 Å)", "H1, H2, H3, H4, H5, H6, H7, H8 and H9": "1 C at 1.09 to 1.10 Å", "N1": "1 N at 1.22 Å and 1 C at 1.50 Å (N–N–C 117°)", "N2": "2 N at 1.14 and 1.22 Å (173° apart)", "N3": "1 N at 1.14 Å"}, "lowest_mixture_of_other_formulas": [{"formula": "NH3", "space_group": "P2_13", "share_of_atoms": 0.632, "formation_energy_eV_per_atom": -0.365, "structure_is_from": "the Materials Project"}, {"formula": "C", "share_of_atoms": 0.368}], "energy_above_that_mixture_meV_per_atom": 236}, "measured": ["Measured at 294 K: a = 6.574 Å, b = 7.036 Å, c = 7.478 Å, α = 76.36°, β = 67.78° and γ = 77.75° (Acta Crystallographica E, 2006; COD 2209952). The relaxed volume is 1.2% smaller. In the measured cell, the relaxed fractional coordinates put every atom but H within 0.12 Å of its measured place, and every H within 0.22 Å. A measured place of H is often rough, above all where it was found with X-rays, which hardly see H and put it too near the atom that it is bonded to. One N atom's nearest N in the measured crystal lies at 1.11 Å, and in the relaxed one those two lie 1.14 Å apart. One C atom's nearest N in the measured crystal lies at 1.46 Å, and in the relaxed one those two lie 1.50 Å apart. Either the calculation or the measurement may be at fault, since published coordinates are often much less sure than the cell.", "Measured: volume 8.11 Å³/atom (294 K, diffraction)."], "notes_on_the_results": {"notes": ["The strongest bonds, judged by their lengths, form separate C₁₄H₁₈N₆ groups, and the shortest contact between those is H–H at 2.15 Å. Between atoms other than H it is N–N at 3.26 Å.", "No moments survive from a start with parallel spins.", "The band gap is indirect, from the zone-boundary point k = (0.5, 0, 0.5) to Γ. The least direct gap lies at the zone-boundary point k = (0.5, 0.5, 0.5). Here k is in the reciprocal axes of the conventional cell."]}, "run_times": {"relaxation_and_ground_state": ["The learned potential PET-MAD, first guess at the structure, which DFT may not use (38 atoms): 26 s on 4 vCPUs (AMD EPYC).", "r²SCAN+rVV10 single point (38 atoms, 36 k-points, spin-polarised): 9 s on 16 vCPUs (AMD EPYC).", "r²SCAN+rVV10 relaxation, 2 runs (38 atoms): 17 s (144 k-points, 2 steps) and 20 s (36 k-points, 13 steps) on 16 vCPUs (AMD EPYC).", "r²SCAN+rVV10 single point with band energies, 2 runs (38 atoms, 36 k-points): 10 s (bands at 67 k-points) and 11 s (bands at 139 k-points) on 16 vCPUs (AMD EPYC).", "Together these used 20 vCPU-minutes."]}}